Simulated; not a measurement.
{"formula": "Ti2InC", "space_group": "P6_3/mmc", "property": "the optical frequencies, with the atoms that move in each", "method": {"name": "lattice dynamics at Γ, starting from the crystal as relaxed in LDA", "program": "our DFT code", "run_in": "LDA", "as_run": ["Our DFT code calculated the vibrations at Γ by perturbation theory in LDA, for the relaxed crystal."], "in_general": "The harmonic frequencies at the zone centre of the primitive cell are calculated in the ground state's own method and magnetic order, for a metal or an insulator. They leave out the longitudinal shift, anharmonicity and the rest of the zone, so they can't show that a crystal is stable. Against 15 or more crystals' measurements, r²SCAN's and HSE06's highest frequency was typically 2 or 3% off, more if soft. Our DFT code gives the force constants, or VASP the forces on displaced atoms, from which our own scripts take them. The scripts impose the crystal's symmetry and the acoustic sum rule, and find the modes."}, "notes": ["Our DFT code calculated the vibrations at Γ by perturbation theory in LDA, for the relaxed crystal."], "values": {"lowest_optical_vibration_at_Γ_in_cm⁻¹": 69, "highest_vibration_at_Γ_without_the_longitudinal_shift_in_cm⁻¹": 665}, "structure": {"cell": {"a": 3.081, "c": 13.882}, "sites": [["Ti", "4f", "1/3", "2/3", 0.5789], ["In", "2c", "1/3", "2/3", 0.25], ["C", "2a", 0, 0, 0]], "relaxed_in": "LDA", "starting_structure": "a calculated one from the Materials Project"}, "notes_on_the_results": {"notes": ["Optical vibrations at Γ in cm⁻¹, each with the element that has the largest share of its kinetic energy: 69 (×2, 100% In), 88 (×2, 89% Ti), 102 (×2, 48% In), 131 (98% In), 151 (89% Ti), 203 (48% In), 273 (×2, 100% Ti), 277 (×2, 100% Ti), 380 (100% Ti), 388 (98% Ti), 612 (89% C), 620 (89% C), 663 (×2, 89% C), 665 (×2, 89% C).", "Each element's frequency in cm⁻¹, if one of its atoms moved in every primitive cell, all in step, with the other atoms held, as a root mean square over sites and directions: Ti 278, In 100 and C 614. That leaves out the forces between an atom and its own copies, the nearest 3.1 Å away, so an atom that moved alone could be far faster. The root mean square of all the frequencies at Γ, with the three acoustic ones as zero, is 368 cm⁻¹."]}, "run_times": {"this_calculation": ["Our DFT code, LDA DFPT Γ-point phonons with their ground state (8 atoms, 1,024 k-points): 50 s on 16 vCPUs (AMD EPYC)."]}}